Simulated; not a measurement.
{"formula": "Rb4AuHCl2", "space_group": "P2/m", "property": "relaxed structure and formation energy", "method": {"name": "r²SCAN+rVV10", "program": "our DFT code"}, "notes": ["A learned potential took the relaxation's first steps, and DFT finished it. No distortion of lower symmetry was looked for, except any that an order of spins or orbitals brings, so the crystal may be unstable against one.", "The values with spin–orbit coupling rest on a further run, with no atom moved. All the others leave it out. In our tests on six compounds, our DFT code and VASP differed by 0.01 eV per atom on average in the coupling's effect on the formation energy.", "The hull is built from a list of measured and predicted phases of these elements, in the same method. Most of those were relaxed by a learned potential and then loosely by DFT, which in a few left the potential's cell as it was.", "In our tests the cohesive energies of 22 transition metals missed by 0.4 eV per atom on average, and a compound carries its elements' errors in proportion.", "A label such as Rb1 counts that element's sites, in the structure's order.", "The formation energy is relative to bcc Rb, fcc Au, H₂ molecules and Cl₂ molecules.", "Our list of phases has no other structure of this formula, so none was compared.", "In our tests on compounds of Rh, Ir, Pd, Pt or Au with oxygen or a halogen, the gap in r²SCAN+rVV10 was typically 30 to 50% narrower than HSE06's, which may itself be too wide."], "structure": {"cell": {"a": 8.026, "b": 4.597, "c": 8.03, "beta": 109.19}, "sites": [["Rb", "2m", 0.2437, 0, 0.7354], ["Rb", "2n", 0.2534, 0.5, 0.265], ["Au", "1a", 0, 0, 0], ["H", "1f", 0, 0.5, 0.5], ["Cl", "1e", 0.5, 0.5, 0], ["Cl", "1g", 0.5, 0, 0.5]], "relaxed_in": "r²SCAN+rVV10", "before_relaxation": {"source": "a calculated one from the Alexandria database", "space_group": "P2/m", "cell": {"a": 8.213, "b": 4.714, "c": 8.226, "beta": 109.24}, "sites": [["Rb", "2m", 0.2451, 0, 0.7359], ["Rb", "2n", 0.2551, 0.5, 0.2661], ["Au", "1a", 0, 0, 0], ["H", "1f", 0, 0.5, 0.5], ["Cl", "1e", 0.5, 0.5, 0], ["Cl", "1g", 0.5, 0, 0.5]]}}, "values": {"formation_energy_eV_per_atom": -1.219, "energy_above_hull_meV_per_atom": 57, "cohesive_energy_eV_per_atom": 2.73, "band_gap_eV": 2.85, "gap_is_direct": false, "least_direct_gap_eV": 2.88, "density_g_per_cm3": 3.62, "volume_Å3_per_atom": 34.98, "magnetic_order": "none", "formation_energy_with_spin_orbit_eV_per_atom": -1.202, "band_gap_with_spin_orbit_eV": 2.76, "least_direct_gap_with_spin_orbit_eV": 2.76, "dimensions_of_bonding": 3, "is_polar": false, "nearest_neighbours_Å": {"Rb–H": 3.2, "Rb–Cl": 3.21, "Rb–Au": 3.33}, "neighbours": {"Rb1": "2 H at 3.20 Å, 3 Cl (1 at 3.22 and 2 at 3.34 Å) and 1 Au at 3.33 Å", "Rb2": "1 H at 3.20 Å, 3 Cl (2 at 3.21 and 1 at 3.35 Å) and 2 Au at 3.33 Å [RbHCl₃, with angles of 90, 91, 92 and 177°]", "Au": "6 Rb at 3.33 Å [octahedron]", "H": "6 Rb at 3.20 Å", "Cl1": "6 Rb (4 at 3.34 and 2 at 3.35 Å)", "Cl2": "6 Rb (4 at 3.21 and 2 at 3.22 Å)"}, "lowest_mixture_of_other_formulas": [{"formula": "RbCl", "space_group": "Pm-3m", "share_of_atoms": 0.5, "formation_energy_eV_per_atom": -2.282, "structure_is_from": "the Materials Project"}, {"formula": "RbAu", "space_group": "Cmcm", "share_of_atoms": 0.25, "formation_energy_eV_per_atom": -0.26, "structure_is_from": "Alexandria"}, {"formula": "RbH", "space_group": "Fm-3m", "share_of_atoms": 0.25, "formation_energy_eV_per_atom": -0.279, "structure_is_from": "the Materials Project"}], "energy_above_that_mixture_meV_per_atom": 57}, "notes_on_the_results": {"notes": ["The RbCl in the mixture lies 5 meV per atom below its usual form, which is in space group Fm-3m (COD 9009736).", "The RbAu in the mixture lies 20 meV per atom below a measured form, which is in space group Pm-3m (COD 1517938).", "No moments survive from a start with parallel spins.", "The band gap is indirect, from the zone-boundary point k = (0, 0.5, 0.5) to the zone-boundary point k = (0.5, 0, 0). The least direct gap lies at the zone-boundary point k = (0, 0.5, 0.5). Here k is in the reciprocal axes of the conventional cell."], "on_the_method": {"known_error": "On compounds with a large volume per atom in our tests, it missed measured formation enthalpies by 0.06 eV per atom and volumes by 1.7% on average. Its competing phases and elements may have used any of our builds. Put on one zero, their energies agreed within 0.13 meV per atom in nine of ten, but about one magnetic run in fifty ended in another state."}}, "run_times": {"relaxation_and_ground_state": ["The learned potential PET-MAD, first guess at the structure, which DFT may not use (8 atoms): 11 s on 4 vCPUs (Intel Xeon).", "Our DFT code, r²SCAN+rVV10 single point, 2 runs (8 atoms): 6 s (24 k-points) and 14 s (32 k-points, spin-polarised) on 4 vCPUs (Intel Xeon).", "Our DFT code, r²SCAN+rVV10 relaxation (8 atoms, 32 k-points, 5 steps): 12 s on 4 vCPUs (Intel Xeon).", "Our DFT code, r²SCAN+rVV10 relaxation (8 atoms, 128 k-points, 2 steps): 8 s on 16 vCPUs (Intel Xeon).", "Our DFT code, r²SCAN+rVV10 single point with band energies (8 atoms, 32 k-points, bands at 96 k-points): 6 s on 16 vCPUs (Intel Xeon).", "Our DFT code, r²SCAN+rVV10 single point with band energies (8 atoms, 32 k-points, bands at 33 k-points): 8 s on 4 vCPUs (Intel Xeon).", "Our DFT code, r²SCAN+rVV10+SOC single point with band energies (8 atoms, 24 k-points, bands at 12 k-points): 8 s on 16 vCPUs (Intel Xeon).", "Together these used 9.3 vCPU-minutes."]}}